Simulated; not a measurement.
{"fragment": "MoO2F", "formula": "MoO2F", "covered_by": "Si*, 19 in the cell, or 16.9 a nm²", "face": "Mo(110)", "about": "Part of a network of reactions for the thermal atomic layer deposition of Mo on itself. The slab was cut from the crystal at rev-vdW-DF2's lattice (a = 3.149 Å), and is 6.7 Å thick, with its lowest 50% of atoms held. In rev-vdW-DF2's tests of this slab with Cl, CO and an adatom, a finer k-mesh than the energies' moved an energy of adsorption by up to 0.03 eV (1.5%), a wider cell (where the site was the same) by 0.02 eV (0.8%), and more held layers by 0.02 eV (0.9%), where the percentages are of those energies' mean size. ", "method": "Plane-wave PAW DFT in our DFT code. rev-vdW-DF2 made the structures and vibrations, from starts that learned potentials proposed, and r²SCAN+rVV10, optB88-vdW and RPBE are single points on those structures. optB88-vdW is close kin to rev-vdW-DF2, so their agreement shows little. RPBE has no dispersion, so it binds large fragments too weakly, to the slab and to each other. A star marks what is adsorbed. Energies are electronic, with no zero-point energy unless they say so. PET-MAD ran with D3 dispersion. The slab is Mo64, with its lowest 32 atoms held, in a cell of 1.12 nm² by 25 Å, with a dipole correction. Its k-mesh is 2×2 shifted for structures and 3×3 for energies, which are extrapolated from a Gaussian smearing of 0.2 eV. Each energy had a search for lower electronic states. rev-vdW-DF2's also tested for a magnet, and the other methods have spin only where it found one. In a bond or a structure the slab's atoms are marked (s) and the layer's (l), and z is from the slab's highest atom under the layer alone. Atoms count as bonded within 1.22 times the sum of their covalent radii plus 0.1 Å, and hollows of different stacking aren't told apart. Wavenumbers are with the slab held still, so by the reduced mass the stretch of a bond to one of its atoms is too low, by up to about half where that atom is much the lighter. The layer is held still too, so the stretch of a heavy atom's bond to one of its light atoms can be several times too low. The layer serves as the surface. Its atoms stay near their places in the lowest arrangement found in which all touch the slab, and none of the slab's moves by over about 1.8 Å. Each energy is taken against that layer alone. Whatever the equation names is added to the whole layer. Whether such a layer would form, or last at a process's temperature, isn't tested here.", "the_layer_alone_in_rev-vdW-DF2": {"copies_by_their_bonds": {"Si to 3 Mo": 14, "no bond to the slab": 2, "Si to 4 Mo": 2, "Si to 1 Mo": 1}, "contacts_of_bonding_length_between_copies": {"Si–Si": 34}}, "known_errors": ["Against 9 binding energies of H, O and small molecules on Ru, Rh and Ir, derived from measurements, the mean absolute error was 0.33 eV (29% of the mean size) in rev-vdW-DF2, 0.49 (43%) in r²SCAN+rVV10, 0.33 (29%) in optB88-vdW and 0.29 (25%) in RPBE. In rev-vdW-DF2, all of them were too strong. RPBE's error is mostly that of NH₃ and two alkanes, which it binds too weakly or not at all. In rev-vdW-DF2, 7 differences between them of over 0.2 eV (0.61 on average) were 25% off, and 100% had the right sign. So rev-vdW-DF2 missed our pass mark (0.2 eV and 25%, with differences under 50% off and 85% right in sign). Trends between faces are barely tested. No measured case had a halogen, a precursor or a large ligand, or was on Mo or a compound.", "In all 26 whole reactions that were checked against tabulated enthalpies (of metal halides, carbonyls and RuO₄), all four methods put the way from the gaseous precursor to the film too far uphill, by a mean 1.6 to 1.9 eV a molecule (47% to 57% of the mean size). Their spread doesn't show this error, and how it's shared among the steps is unknown.", "That check is of clean faces. Among spectators only two values were checked, water's binding among O on Ru and CO's barrier to burning among O on Rh (with 0.44 of a layer, against the measured 0.5), and the mean absolute error was 0.18 eV (20% of the mean size) in rev-vdW-DF2, 0.33 (37%) in r²SCAN+rVV10, 0.18 (21%) in optB88-vdW and 0.27 (30%) in RPBE. These are too few for a pass.", "A lower arrangement may exist. A fragment that is no step's reactant has seldom had such a start.", "Of 161 random states and tops on covered faces, a search twice as long from another seed found one lower by over 0.1 eV for 29 (18%), by 1.12 eV at most, and only a higher one for 25. It found one for 1 of the 2 that had none.", "In 14 random cases with no spin in the narrower cells, VASP's r²SCAN+rVV10 gave the saddles' heights over their two ends within 0.008 eV of this program's on average (1.0% of their mean size), and 0.04 eV at worst."], "search": "The learned potential PET-MAD relaxed 112 starts, and then 64 changes to the lowest. Another learned potential relaxed the lowest again, with more starts. DFT relaxed 5 of the proposed structures.", "reaction": "MoO2F(g) → MoO2F*", "its_energy_eV": {"covered": {"rev-vdW-DF2": -3.16, "r²SCAN+rVV10": -3.43, "optB88-vdW": -3.31, "RPBE": -1.78, "range": "1.65 eV, 57% of their mean size (0.27 eV without RPBE)", "signs": "agree"}, "clean": {"rev-vdW-DF2": -5.31, "r²SCAN+rVV10": -5.7, "optB88-vdW": -5.28, "RPBE": -3.82}}, "rise_from_the_clean_face_eV": {"rev-vdW-DF2": 2.15, "r²SCAN+rVV10": 2.27, "optB88-vdW": 1.97, "RPBE": 2.04, "range": "0.30 eV, 14% of their mean size (0.30 eV without RPBE)", "signs": "agree"}, "in_rev-vdW-DF2": {"bonded": "Mo to 4 Si; O to 2 Si (×2)", "bonded_on_the_clean_face": "Mo to 4 Mo; O to 3 Mo (×2)", "bonds_to_the_slab_Å": {"Mo1–Si(l)": [2.36, 2.43, 2.73, 2.83], "O3–Si(l)": [1.74, 1.82], "O4–Si(l)": [1.72, 1.79]}, "own_bonds_Å": {"Mo1–F2": 1.89, "Mo1–O3": 2.2, "Mo1–O4": 2.32}, "bader_charge_e": -2.71, "bader_charges_e": {"Mo1": 1.03, "F2": -0.62, "O3": -1.55, "O4": -1.58}, "work_function_eV": {"the_layer_alone": 4.85, "with_it": 5.05}, "wavenumbers_cm-1": "69 94 135 174 224 311 351 392 469 529 607 614", "structure_Å": "Mo1 0.00 0.00 3.74; F2 0.92 0.89 5.13; O3 1.04 -1.76 2.93; O4 -1.45 -1.63 2.95; Si(l) -1.93 1.44 3.41; Si(l) -0.39 0.75 1.54; Si(l) -0.24 -1.86 1.76; Si(l) 2.04 0.88 1.98; Si(l) 2.54 -1.60 1.92; Si(l) -3.02 -1.71 2.09"}, "doubts": ["Some of these results are doubtful; see the notes after them."], "notes_on_the_results": {"doubts": ["MoO2F* moves an atom of the slab or the layer by 1.05 Å, so it doesn't simply lie on the face as that was cut.", "In rev-vdW-DF2 1 of 5 starts of MoO2F* didn't stay as they were. The lowest of those moved an atom of the surface by 1.6 Å, 0.39 eV above the given state."]}, "run_times": ["a search for a fragment's layers with the learned potential PET-MAD (89 atoms): 1,412 s on 16 vCPUs (AMD EPYC).", "anneals by molecular dynamics, and relaxations with a learned potential, and not DFT (83 atoms): 107 s on one shared H100.", "relaxations with a learned potential, and not DFT, 2 runs (83 to 87 atoms): 2 to 19 s each on one shared H100.", "rev-vdW-DF2 relaxation of a slab in our DFT code, 10 runs (83 to 87 atoms): 49 to 308 s each on 16 vCPUs (AMD EPYC, Intel Xeon).", "rev-vdW-DF2 single point on a slab in our DFT code, with a search for lower electronic states, 4 runs (83 to 87 atoms): 28 to 1,250 s each on 16 vCPUs (AMD EPYC, Intel Xeon).", "a search for a fragment's poses with the learned potential PET-MAD (87 atoms): 568 s on 16 vCPUs (AMD EPYC).", "r²SCAN+rVV10 single point on a slab in our DFT code, with a search for lower electronic states, 2 runs (83 to 87 atoms): 182 to 318 s each on 16 vCPUs (AMD EPYC).", "optB88-vdW single point on a slab in our DFT code, with a search for lower electronic states, 2 runs (83 to 87 atoms): 55 to 69 s each on 16 vCPUs (AMD EPYC, Intel Xeon).", "RPBE single point on a slab in our DFT code, with a search for lower electronic states, 2 runs (83 to 87 atoms): 54 to 143 s each on 16 vCPUs (Intel Xeon).", "rev-vdW-DF2 force constants of an adsorbate by finite differences in our DFT code (87 atoms): 727 s on 16 vCPUs (AMD EPYC)."]}